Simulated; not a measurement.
{"material": "amorphous As₃₂Ge₃₁Te₃₇", "family": "infrared chalcogenide glasses", "design": {"base": "As", "second": "Ge", "second_percent": 31, "third": "Te", "third_percent": 37, "fourth": null, "fourth_percent": 0}, "nominal_atomic_percent": {"As": 32.0, "Ge": 31.0, "Te": 37.0}, "method": "One cell of this glass, which learned potentials quenched from the melt and DFT then relaxed. One cell's values scatter about the glass's. The melts were cooled under a load, which was chosen to bring six trial glasses near their measured densities. So fast a quench leaves more disorder than a real glass has, and the composition may really crystallise or unmix. VASP then calculated the cells in r²SCAN+rVV10 at one k-point, without spin. A cell counts as relaxed if no force is over 0.15 eV/Å. A learned potential proposes how the ions follow a strain or a field, and directions in which it slides are pinned. That can leave one cell's modulus a fifth too high. The moduli are Voigt's averages, an upper bound. Neighbours are counted within 0.4 Å of the sum of their covalent radii but not across four-membered rings, and their means are over the atoms. The mean bond length averages each kind of bond's median. The formation energy is from the elements' crystals and molecules, whose runs had their own cutoff and k-meshes, with no correction. The electrons' responses are plain r²SCAN's. The spectrum is of independent electrons on a finer mesh, with the empty bands raised by HSE06's shift. Tauc's line is fitted where α is 100,000 to 400,000 per cm. The index is at 1550 nm, from that spectrum alone. The index leaves out the defects' absorption, below the Tauc gap or under 0.25 eV in r²SCAN. A nearly gapless cell's index can be a fifth from the others'.", "check_against_measurements": {"summary": "Against measurements on chalcogenide films and glasses, this method's mean error, and its root-mean-square error in a change, were: density 3% low and 4% (32 cases, and 1 with no value); Young's modulus 14% low and 20% (32 cases); index 7% high and 11% (18 cases); dielectric constant κ 4% high and 24% (8 cases, and 2 with no value); Tauc gap 22% low and 29% (27 cases). Over amorphous materials of all sorts, they were 1% high and 2% for 50 bond lengths, and 1% high and 13% for 53 coordination numbers. Between like materials the Tauc gap did no better than predicting no change. There were too few cases to judge dielectric constant κ. No formation energy or thermal conductivity was compared.", "properties": {"density": {"bar": "met", "least_change_taken_as_resolved": "10%"}, "Young's modulus": {"bar": "missed, with an error in a change of 20%, against a bar of 13% and 44% for predicting no change", "least_change_taken_as_resolved": "22%"}, "refractive index": {"bar": "missed, with an error in a change of 11%, against a bar of 3.5% and 22% for predicting no change", "least_change_taken_as_resolved": "13%"}, "mean bond length": {"bar": "missed, with an error in a change of 2.7% among films, against a bar of 2% and 22% for predicting no change", "least_change_taken_as_resolved": "4%"}, "mean coordination number": {"bar": "missed, with an error in a change of 13% (15% among films), against a bar of 10% and 69% for predicting no change", "least_change_taken_as_resolved": "17%"}}, "failed": {"Tauc gap, between like materials": "an error in a change of 29%, against a bar of 9% and 24% for predicting no change"}}, "atoms_in_the_cell": {"As": 32, "Ge": 31, "Te": 37}, "density_g_per_cm3": 5.225, "youngs_modulus_gpa": 25.211, "mean_coordination": 2.92, "mean_bond_length_angstrom": 2.591, "formation_energy_ev_per_atom": 0.09, "bulk_modulus_gpa": 19.25, "shear_modulus_gpa": 9.835, "failures": [], "structure_from_the_learned_potential": {"cubic_cell_side_angstrom": 14.484, "positions_angstrom": {"As": [[8.731, 11.151, 5.1], [7.078, 14.067, 9.491], [6.319, 3.712, 2.012], [1.423, 6.87, 3.57], [11.153, 13.074, 6.641], [2.904, 10.386, 4.902], [13.005, 13.953, 3.225], [4.501, 9.192, 3.405], [10.211, 2.451, 4.585], [10.685, 10.632, 6.632], [13.478, 10.518, 14.125], [5.145, 6.374, 6.517], [7.255, 11.968, 6.973], [9.53, 13.502, 4.799], [2.134, 3.463, 13.241], [5.758, 0.527, 5.078], [9.133, 6.707, 8.087], [10.542, 4.788, 5.404], [8.175, 5.394, 4.854], [5.077, 6.409, 14.151], [13.37, 13.147, 5.522], [4.163, 2.441, 14.071], [10.765, 13.047, 2.712], [8.268, 5.256, 2.346], [6.625, 2.858, 5.098], [3.067, 3.177, 6.981], [1.82, 14.294, 4.874], [5.951, 4.142, 14.095], [2.809, 13.531, 7.036], [5.729, 1.584, 8.938], [2.611, 7.009, 11.073], [3.061, 7.414, 7.557]], "Ge": [[5.885, 8.476, 5.34], [7.191, 2.987, 7.53], [1.707, 5.308, 7.827], [14.253, 0.632, 12.251], [1.065, 14.376, 8.617], [1.209, 1.999, 5.839], [9.057, 0.921, 10.232], [12.538, 8.717, 12.772], [9.577, 3.152, 2.309], [11.21, 13.928, 10.435], [4.348, 0.939, 7.045], [12.36, 1.832, 3.477], [8.767, 6.866, 12.082], [4.524, 4.258, 5.302], [6.236, 7.17, 12.1], [1.103, 8.986, 10.949], [14.062, 5.574, 4.587], [1.171, 10.295, 13.055], [14.158, 8.641, 1.343], [13.6, 10.942, 4.458], [2.643, 6.221, 13.483], [8.995, 10.877, 8.391], [8.074, 10.674, 2.135], [1.804, 8.285, 5.568], [3.328, 13.065, 10.797], [11.02, 1.604, 13.281], [10.627, 7.125, 0.688], [5.12, 1.903, 11.644], [5.655, 10.501, 14.458], [8.601, 0.765, 13.387], [6.956, 5.45, 8.106]], "Te": [[12.554, 2.71, 11.503], [1.207, 11.017, 2.901], [11.486, 10.508, 2.926], [11.763, 6.179, 3.496], [0.236, 3.139, 3.652], [9.62, 2.202, 7.986], [13.898, 1.711, 7.695], [13.104, 8.659, 10.258], [7.801, 2.758, 11.752], [5.391, 9.558, 11.743], [13.667, 5.5, 7.141], [2.27, 8.579, 0.31], [11.941, 2.889, 1.045], [1.009, 5.107, 10.318], [9.592, 11.8, 10.718], [0.71, 1.717, 0.104], [7.859, 12.098, 14.421], [7.978, 8.658, 9.362], [2.278, 1.188, 10.595], [7.077, 8.424, 1.093], [7.751, 1.403, 1.471], [10.015, 5.511, 10.238], [3.786, 0.8, 3.374], [5.676, 11.497, 3.143], [14.214, 12.252, 9.393], [5.319, 10.198, 7.243], [2.361, 12.577, 13.26], [5.845, 13.775, 11.843], [1.953, 10.506, 9.029], [13.791, 8.944, 6.12], [8.422, 8.08, 4.896], [13.147, 6.542, 14.091], [3.406, 5.116, 3.091], [9.959, 8.999, 13.161], [5.48, 5.404, 10.264], [9.474, 5.071, 13.871], [11.873, 13.611, 13.124]]}}, "structure_relaxed_by_dft": {"cubic_cell_side_angstrom": 14.387, "positions_angstrom": {"As": [[8.632, 11.183, 4.907], [6.951, 13.843, 9.429], [6.254, 3.742, 2.031], [1.491, 6.953, 3.818], [10.972, 13.086, 6.506], [2.968, 10.433, 4.999], [12.976, 13.931, 3.113], [4.382, 9.004, 3.498], [10.306, 2.37, 4.536], [10.598, 10.618, 6.36], [13.42, 10.518, 14.164], [5.084, 6.21, 6.652], [7.15, 11.897, 6.825], [9.404, 13.524, 4.61], [2.092, 3.391, 13.366], [5.584, 0.433, 4.93], [9.225, 6.531, 7.907], [10.545, 4.682, 5.376], [8.163, 5.254, 4.815], [5.132, 6.429, 13.882], [13.221, 13.19, 5.448], [4.178, 2.47, 14.109], [10.727, 13.082, 2.532], [8.334, 5.114, 2.362], [6.515, 2.714, 4.992], [3.055, 3.1, 6.968], [1.633, 14.236, 4.759], [6.007, 4.144, 14.009], [2.536, 13.385, 6.881], [5.597, 1.423, 8.833], [2.635, 7.002, 11.209], [2.916, 7.9, 7.915]], "Ge": [[5.837, 8.203, 5.373], [7.095, 2.814, 7.431], [1.738, 5.569, 7.823], [14.285, 0.495, 12.197], [0.722, 14.232, 8.461], [1.184, 2.047, 5.764], [8.923, 0.784, 10.262], [12.436, 8.706, 12.836], [9.54, 2.965, 2.268], [11.389, 13.778, 10.143], [4.186, 0.858, 6.923], [12.433, 1.912, 3.392], [8.854, 6.738, 11.852], [4.539, 4.21, 5.329], [6.328, 7.098, 11.814], [1.102, 8.943, 10.963], [13.979, 5.675, 4.769], [1.181, 10.289, 13.051], [14.167, 8.723, 1.518], [13.522, 10.983, 4.434], [2.55, 6.277, 13.618], [8.946, 10.779, 8.178], [7.869, 10.303, 2.281], [1.766, 8.444, 5.805], [3.288, 12.902, 10.772], [10.975, 1.537, 12.944], [10.37, 7.118, 0.783], [4.958, 2.012, 11.567], [5.666, 10.402, 14.293], [8.523, 0.874, 13.056], [7.004, 5.293, 7.938]], "Te": [[12.732, 2.646, 11.397], [1.288, 11.15, 2.957], [11.468, 10.555, 2.788], [11.73, 6.156, 3.516], [0.325, 3.324, 3.6], [9.49, 1.929, 7.918], [13.666, 1.852, 7.542], [13.007, 8.504, 10.328], [7.604, 2.865, 11.51], [5.727, 9.588, 11.53], [13.492, 5.656, 7.314], [2.366, 8.679, 0.437], [11.858, 2.774, 0.919], [1.222, 4.998, 10.379], [9.687, 11.678, 10.477], [0.77, 1.53, 0.235], [7.964, 11.928, 0.201], [8.053, 8.495, 9.189], [2.156, 1.062, 10.346], [6.736, 8.004, 1.081], [7.517, 1.421, 1.432], [10.231, 5.448, 10.062], [3.625, 0.756, 3.225], [5.497, 11.319, 2.958], [13.608, 12.285, 9.303], [5.284, 10.039, 7.209], [2.434, 12.547, 13.309], [5.732, 13.714, 11.81], [2.111, 10.246, 8.988], [13.609, 9.005, 6.104], [8.38, 7.891, 4.869], [13.044, 6.61, 14.292], [3.367, 5.154, 3.166], [9.814, 8.94, 13.059], [5.386, 5.403, 10.068], [9.518, 5.029, 13.715], [11.796, 13.425, 12.889]]}}, "run_times": ["melt and quench on a learned NEP in LAMMPS, and an anneal on PET-MAD-S 1.6, 6 runs (100 atoms): 1,640 to 2,035 s each on 4 vCPUs (AMD EPYC).", "r²SCAN+rVV10 relaxation in VASP, 6 runs (100 atoms): 422 to 1,493 s each on 16 vCPUs (AMD EPYC, Intel Xeon).", "r²SCAN response to a field in VASP, 3 runs (100 atoms): 2,763 to 4,295 s each on 16 vCPUs (AMD EPYC).", "r²SCAN+rVV10 force constants in VASP, 3 runs (100 atoms): 408 to 641 s each on 16 vCPUs (AMD EPYC, Intel Xeon).", "r²SCAN+rVV10 elastic constants in VASP, 6 runs (100 atoms): 597 to 1,539 s each on 16 vCPUs (AMD EPYC).", "HSE06 levels in VASP, 4 runs (100 atoms): 154 to 267 s each on 16 vCPUs (AMD EPYC, Intel Xeon).", "r²SCAN optical spectrum in VASP, 4 runs (100 atoms): 530 to 701 s each on 16 vCPUs (AMD EPYC).", "r²SCAN response to a field in VASP, with no result: 6,997 s on 16 vCPUs (AMD EPYC)."]}